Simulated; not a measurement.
{"series": "Guests put into the same voids of amorphous TaC, in which only the guest changes", "guest": "Be", "host": "amorphous TaC", "what": "One extra Be atom, put in turn into each cell's roomiest void and the roomiest that lies 4.5 Å or more from that, and the lowest way that was found out of the place in which it comes to rest. That can be the site of a host atom, which it has pushed away. These are single hops, often uphill or with neighbours moving too, and not a path across the film.", "method": "Plane-wave PAW DFT in our DFT code, in neutral cells at the host's own lattice, with a Gaussian smearing of 0.1 eV and no vibrational terms. r²SCAN relaxed the atoms to about 0.025 eV/Å, and ran climbing-image elastic bands to 0.06, at the one k-point (¼, ¼, ¼) and without the program's default test that a top has only one unstable direction. Its energies are single points with a search for lower electronic states, on a shifted 2×2×2 mesh, with a smooth cutoff centred on 510 eV, and are extrapolated to no smearing. PBEsol and RPBE have the same structures, scaled to the host's volume in that functional, with no relaxation or search of their own, so a very low barrier can come out negative. They start from r²SCAN's state, or for a foreign guest from V to Ni afresh, with a moment on it.", "search": "The learned potential PET-MAD-S 1.6 let the guest fall, up to six times, to any lower state that it found within 2 Å or behind a barrier under 0.3 eV. It then pulled it in up to 16 directions until it rested in a well 2 Å or more away, and relaxed up to six of those paths. r²SCAN ran up to four of the lowest. From r²SCAN's start, another learned potential then made bands to up to 32 points around the guest, and r²SCAN ran up to three of the lowest. Where r²SCAN met a lower start, both searches proposed again from there, for up to six rounds in all. r²SCAN's lowest band from the last start that moves the guest 1.8 Å or more is given, with any that ends in a well preferred.", "definitions": "The solution energy is the cell's with the guest, less the host's and that of an atom of the guest's element. Where the host relaxed to a lower state once the guest was taken out, that state is the reference (host_settled_by_eV). The barrier is the path's top over its start, and the top over the element is the sum of those two. Any settling of the glass along the path counts in its top and end. An element's reference is its crystal, relaxed in each functional: hexagonal close-packed Be. A rate is (kT/h) exp(−barrier/kT), with that prefactor assumed, for a guest that is already at the start. It ignores the hop back, and so is no rate of diffusion. Neighbours lie within 0.45 Å of the sum of the two covalent radii. Charges and volumes are Bader's, and are null where the program warned of unstable basins at or beside the guest, and for Be, whose charges proved erratic. Moments are Hirshfeld's, and in a host that is otherwise no magnet a small one on the cell alone may be an artefact. atoms_near lists those within 3.6 Å of the guest, by their x, y and z from it in Å. band is at the one k-point, and gives each image's distance of the guest from its start in Å, and its energy in eV. Of the other bands, an unfinished one was usually stopped as too high, so its top is no saddle, and one to no well ends under 0.05 eV below its top. band's_warnings are the program's own codes. estimated_change_at_a_relaxed_volume_eV comes from the pressures and the bulk modulus, and isn't included in any value.", "lab_check": "This missed its check. It rests on three loose measurements of Cu's activation energy, with a mark of 25% on average. The last probably includes the energy of solution, and our mean top over the element is 58% under it. We found no value that we could use for amorphous Ta–N, Ta–Si–N, Ti–Si–N, W–N or a carbide. In 32 scored cases in metallic glasses the same barrier was on average 53% off, and too low in all. So these single hops' barriers and rates shouldn't be taken for those of long-range diffusion. No solution energy was checked.", "known_errors": "Sites differ, so in nitrides and carbides a case's mean solution energy has a standard error of about 0.24 eV (34% of its typical size), and its mean barrier one of 0.23 eV (18%). In other hosts those are 0.16 eV (26%) and 0.18 eV (16%). A missed path leaves a barrier too high, and a missed site leaves a solution energy too high and usually its barrier too low. A settling of the glass that no run exposed counts as binding, and leaves a solution energy too low. The later rounds of the search lowered the first round's top by over 0.1 eV in 161 of 791 voids. In 5% of hops the motion across the top is chiefly the host's, so the barrier of the guest's own step may differ. In 15 cases, a search twice as hard from another seed moved 90 solution energies by a mean of 0.24 eV (31% of their mean size): 22 down and 14 up by over 0.1 eV, and at worst by 2.0. It moved 88 barriers by a mean of 0.29 eV (22% of their mean size): 22 down and 24 up by over 0.1 eV, and at worst by 2.5. It moved those 15 cases' mean barriers by a mean of 0.16 eV (12% of their mean size). Going from the one k-point to the mesh moved 1309 barriers of voids and vacancies by a mean of 0.05 eV (5% of their mean size), and a 3×3×3 mesh then moved 16 voids' barriers by a mean of 0.02 eV (1% of their mean size). VASP's r²SCAN, on the same structures, differed from 23 barriers by a mean of 0.005 eV (0.5% of their mean size). The test of a top's order left 13 voids' barriers unchanged, 12 of them in metallic glasses. Three more, in trial cells of nitrides, gave no comparison, as the repeat found a lower start. No larger cell was tried.", "the_host": {"cells": "3 periodic cells with no surface, chosen from four or five for a low energy and no strong Bragg peak, though so small a cell can be partly ordered or demixed. Learned potentials quenched them from the melt (NEP89, under 1 GPa, at about 800 K/ps; PET-MAD-S 1.6 at about 400 K/ps). The learned PET-MAD-S 1.6 annealed each briefly and kept whichever of 440 or more local disturbances, swaps of unlike atoms among them, lowered it, and r²SCAN relaxed it to about zero stress. Such a glass can still settle further, and a deposited film can be more porous, less pure or crystalline.", "atoms_in_a_cell": {"C": 56, "Ta": 56}, "in_r²SCAN_without_spin": {"density_g_cm3": 13.17, "one_cell's_rough_bulk_modulus_GPa": 240, "states_at_the_Fermi_level_per_eV_and_atom": 0.29, "mean_Bader_charges_e": {"C": -1.66, "Ta": 1.66}}}, "over_the_voids": {"solution_energy_eV": {"count": 6, "mean": {"r²SCAN": -0.48, "PBEsol": -0.79}, "r²SCAN's_range": [-1.04, -0.09], "r²SCAN's_standard_error": 0.15, "methods'_agreement_beyond_0.05_eV": {"on_each_member's_sign": {"agree": 6, "disagree": 0}, "on_each_pair's_order": {"agree": 12, "disagree": 0, "too_close_to_tell": 3}}}, "barrier_eV": {"count": 6, "mean": {"r²SCAN": 0.9, "PBEsol": 0.93, "RPBE": 0.87}, "r²SCAN's_range": [0.39, 1.56], "r²SCAN's_standard_error": 0.21, "methods'_agreement_beyond_0.05_eV": {"on_each_member's_sign": {"agree": 6, "disagree": 0}, "on_each_pair's_order": {"agree": 13, "disagree": 1, "too_close_to_tell": 1}}}, "top_over_the_element_eV": {"count": 6, "mean": {"r²SCAN": 0.41, "PBEsol": 0.14, "RPBE": 0.37}, "r²SCAN's_range": [-0.33, 1.47], "r²SCAN's_standard_error": 0.25, "methods'_agreement_beyond_0.05_eV": {"on_each_member's_sign": {"agree": 4, "disagree": 0, "too_close_to_tell": 2}, "on_each_pair's_order": {"agree": 14, "disagree": 0, "too_close_to_tell": 1}}}}, "voids": [{"cell": 1, "doubts": ["Some of these results are doubtful; see the notes after them."], "solution_energy_eV": {"r²SCAN": -0.4, "PBEsol": -0.73, "RPBE": -0.42}, "barrier_eV": {"r²SCAN": 0.39, "PBEsol": 0.33, "RPBE": 0.34}, "top_over_the_element_eV": {"r²SCAN": 0.0, "PBEsol": -0.4, "RPBE": -0.08}, "end_over_start_eV": {"r²SCAN": -0.11, "PBEsol": -0.01, "RPBE": -0.12}, "log10_of_the_hop's_rate_per_s": {"100 °C": {"r²SCAN": 7.6, "PBEsol": 8.4, "RPBE": 8.3, "spread": 0.8}, "400 °C": {"r²SCAN": 10.2, "PBEsol": 10.7, "RPBE": 10.6, "spread": 0.5}}, "host_settled_by_eV": {"r²SCAN": 0.78}, "in_r²SCAN": {"start's_distance_from_the_void_Å": 0.9, "at_the_start": {"neighbours": {"C": {"count": 2, "shortest_Å": 1.77, "mean_Å": 1.79}, "Ta": {"count": 6, "shortest_Å": 2.57, "mean_Å": 2.79}}, "charge_e": null, "moment_μB": 0.0, "atoms_near": "C -0.91 -0.38 1.48; C 1.69 -0.18 -0.58; Ta -1.76 -1.85 0.26; Ta 0.95 0.95 -2.24; Ta 1.91 1.74 0.52; Ta 0.42 0.80 2.75; Ta 1.44 -1.93 -1.75; Ta 2.54 -1.36 0.97; C -0.72 -2.61 -1.45; C 1.02 2.78 -1.02; Ta -1.33 -0.98 -2.77; C 0.36 2.72 1.79; Ta -2.17 1.77 -1.76; Ta -3.06 0.43 1.42; Ta -0.06 -2.10 2.74; C 2.63 0.49 2.30"}, "host_atoms_displaced_over_1_Å_at_the_start": {"C": 2}, "rise_in_the_cell's_pressure_on_insertion_GPa": -0.18, "estimated_change_at_a_relaxed_volume_eV": {"solution_energy": 0.01, "barrier": 0.0}, "at_the_top": {"neighbours": {"C": {"count": 1, "shortest_Å": 1.75, "mean_Å": 1.75}, "Ta": {"count": 6, "shortest_Å": 2.66, "mean_Å": 2.75}}, "charge_e": null, "moment_μB": 0.0, "atoms_near": "C -0.36 -1.03 1.37; C 2.16 -0.89 -0.80; C 0.84 1.97 1.50; Ta 2.44 1.02 0.26; Ta -1.15 -2.44 0.03; Ta 1.01 0.13 2.57; Ta 1.36 0.22 -2.41; Ta -1.70 1.04 -1.95; Ta -2.61 -0.24 1.12; C 1.55 2.10 -1.29; Ta 0.17 3.33 0.02; C -3.45 0.87 -0.46"}, "moving_most_across_the_top": "the guest", "at_the_end": {"neighbours": {"C": {"count": 2, "shortest_Å": 1.76, "mean_Å": 1.78}, "Ta": {"count": 7, "shortest_Å": 2.53, "mean_Å": 2.76}}, "charge_e": null, "moment_μB": 0.0}, "jump_Å": 2.02, "neighbours_left_behind": 4, "other_atoms_that_moved_over_1_Å": ["Ta 1.1"], "band": [[0.0, 0.0], [0.9, 0.38], [1.5, 0.18], [1.9, 0.01], [2.0, 0.19], [2.0, 0.19], [2.0, 0.1]], "band's_warnings": ["neb_end_point"], "other_bands'_tops_eV": ["4.31 (unfinished)", "4.61 (unfinished)"], "proposed_paths_that_gave_no_band": 1, "moved_with_spin": false, "rise_in_the_cell's_pressure_from_start_to_top_GPa": -0.15}, "notes_on_the_results": {"doubts": ["The host settled by 0.8 eV around this guest, so its cell is no longer quite the one that other guests met."]}}, {"cell": 1, "doubts": ["Some of these results are doubtful; see the notes after them."], "solution_energy_eV": {"r²SCAN": -0.24, "RPBE": -0.3}, "barrier_eV": {"r²SCAN": 0.59, "PBEsol": 0.46, "RPBE": 0.54}, "top_over_the_element_eV": {"PBEsol": -0.04, "RPBE": 0.25}, "end_over_start_eV": {"r²SCAN": -0.54, "PBEsol": -0.46, "RPBE": -0.45}, "log10_of_the_hop's_rate_per_s": {"100 °C": {"r²SCAN": 4.9, "PBEsol": 6.6, "RPBE": 5.6, "spread": 1.7}, "400 °C": {"r²SCAN": 8.7, "PBEsol": 9.7, "RPBE": 9.1, "spread": 1.0}}, "host_settled_by_eV": {"r²SCAN": 0.96}, "in_r²SCAN": {"start's_distance_from_the_void_Å": 0.8, "at_the_start": {"neighbours": {"C": {"count": 2, "shortest_Å": 1.74, "mean_Å": 1.77}, "Ta": {"count": 7, "shortest_Å": 2.47, "mean_Å": 2.72}}, "charge_e": null, "moment_μB": 0.0, "atoms_near": "C 0.89 1.44 0.42; C 0.35 -1.60 0.74; Ta 1.70 -0.16 1.79; C -1.49 -0.67 -2.02; Ta -2.62 0.14 -0.44; Ta -0.59 1.77 1.92; Ta -1.30 -1.02 2.12; Ta -1.12 -2.39 -0.68; Ta 2.46 0.98 -0.91; Ta 2.04 -2.21 -0.50; C -2.62 0.92 1.50; C -2.06 2.15 -1.17; C 2.29 -0.58 -2.26; C -2.67 -1.77 0.72; C 3.27 -0.74 0.39; C 0.57 -2.65 -2.03; C -1.44 3.15 -0.43"}, "host_atoms_displaced_over_1_Å_at_the_start": {"C": 2, "Ta": 1}, "rise_in_the_cell's_pressure_on_insertion_GPa": 0.39, "estimated_change_at_a_relaxed_volume_eV": {"solution_energy": -0.01, "barrier": 0.01}, "at_the_top": {"neighbours": {"C": {"count": 2, "shortest_Å": 1.8, "mean_Å": 1.89}, "Ta": {"count": 4, "shortest_Å": 2.63, "mean_Å": 2.79}}, "charge_e": null, "moment_μB": 0.0, "atoms_near": "C 0.94 0.88 1.25; C -1.27 -1.11 -1.02; C -1.87 1.64 -0.26; Ta 2.58 0.47 0.00; Ta -2.55 -0.39 0.48; C 0.44 -2.21 1.68; Ta -1.43 0.78 -2.29; C 1.73 1.92 -1.50; C 2.44 -1.11 -1.34; C -1.30 2.67 0.47; Ta -0.97 -2.92 0.26; Ta -0.45 1.29 2.80; Ta 1.72 -0.70 2.63; Ta 1.60 0.17 -2.89; C -2.41 0.43 2.38; C 0.69 -3.16 -1.13; Ta -0.45 -2.13 -2.70; Ta 2.13 -2.75 0.42; Ta -1.17 -1.53 3.03"}, "moving_most_across_the_top": "the guest", "at_the_end": {"neighbours": {"C": {"count": 4, "shortest_Å": 1.77, "mean_Å": 1.87}, "Ta": {"count": 4, "shortest_Å": 2.59, "mean_Å": 2.83}}, "charge_e": null, "moment_μB": 0.0}, "jump_Å": 2.34, "neighbours_left_behind": 6, "other_atoms_that_moved_over_1_Å": [], "band": [[0.0, 0.0], [0.5, 0.27], [1.0, 0.63], [1.3, 0.48], [1.7, 0.17], [2.0, -0.35], [2.3, -0.59]], "other_bands'_tops_eV": ["0.63", "0.64", "0.75", "0.75", "1.41 (unfinished)", "2.36 (unfinished)"], "moved_with_spin": false, "rise_in_the_cell's_pressure_from_start_to_top_GPa": -0.39}, "notes_on_the_results": {"doubts": ["The host settled by 1.0 eV around this guest, so its cell is no longer quite the one that other guests met."]}}, {"cell": 2, "solution_energy_eV": {"r²SCAN": -0.09, "RPBE": -0.13}, "barrier_eV": {"r²SCAN": 1.56, "PBEsol": 1.92, "RPBE": 1.57}, "top_over_the_element_eV": {"r²SCAN": 1.47, "PBEsol": 1.43, "RPBE": 1.44}, "end_over_start_eV": {"r²SCAN": -0.95, "PBEsol": -0.87, "RPBE": -0.92}, "log10_of_the_hop's_rate_per_s": {"100 °C": {"r²SCAN": -8.1, "PBEsol": -13.1, "RPBE": -8.4, "spread": 5.0}, "400 °C": {"r²SCAN": 1.5, "PBEsol": -1.2, "RPBE": 1.4, "spread": 2.7}}, "in_r²SCAN": {"start's_distance_from_the_void_Å": 0.9, "at_the_start": {"neighbours": {"C": {"count": 3, "shortest_Å": 1.84, "mean_Å": 1.97}, "Ta": {"count": 9, "shortest_Å": 2.51, "mean_Å": 2.81}}, "charge_e": null, "moment_μB": 0.0, "atoms_near": "C 0.44 1.78 0.17; C -0.77 -0.31 1.84; C -0.46 -1.67 -1.12; Ta -1.42 -1.94 0.72; Ta 2.55 0.62 0.04; C -0.84 0.66 -2.42; Ta 0.37 1.49 2.15; Ta 1.09 -1.36 2.12; Ta 0.91 -0.73 -2.51; Ta 0.54 2.13 -1.91; Ta 1.37 -2.55 -0.48; C -2.98 -0.63 0.00; Ta -2.25 -0.86 -1.95; Ta -2.52 1.01 1.49; C 2.30 0.93 -2.05; C 2.23 0.52 2.35; C 2.82 -1.74 0.86"}, "host_atoms_displaced_over_1_Å_at_the_start": {}, "rise_in_the_cell's_pressure_on_insertion_GPa": 0.02, "estimated_change_at_a_relaxed_volume_eV": {"solution_energy": 0.0, "barrier": -0.05}, "at_the_top": {"neighbours": {"C": {"count": 2, "shortest_Å": 1.64, "mean_Å": 1.67}, "Ta": {"count": 4, "shortest_Å": 2.26, "mean_Å": 2.49}}, "charge_e": null, "moment_μB": 0.0, "atoms_near": "C -1.42 0.62 0.52; C 0.94 -0.39 -1.37; Ta 1.96 -0.97 0.56; Ta -0.70 0.89 -2.00; Ta -0.56 0.08 2.33; C -0.28 2.66 -0.92; Ta -0.14 -2.01 -2.23; C -1.93 -0.75 -2.30; C 1.35 -0.94 2.63; C 3.00 0.87 0.86; C -1.73 -1.66 2.20; Ta -2.29 2.42 0.18"}, "moving_most_across_the_top": "the guest", "at_the_end": {"neighbours": {"C": {"count": 3, "shortest_Å": 1.81, "mean_Å": 1.85}, "Ta": {"count": 8, "shortest_Å": 2.61, "mean_Å": 2.79}}, "charge_e": null, "moment_μB": 0.0}, "jump_Å": 3.8, "neighbours_left_behind": 8, "other_atoms_that_moved_over_1_Å": [], "band": [[0.0, 0.0], [0.1, 0.1], [0.3, 0.4], [0.7, 0.94], [1.2, 1.26], [1.7, 1.52], [2.4, 0.96], [3.0, 0.54], [3.3, -0.2], [3.7, -0.72], [3.8, -0.93]], "other_bands'_tops_eV": ["1.52", "1.54", "1.83 (unfinished)", "2.21 (unfinished)", "2.31 (unfinished)"], "moved_with_spin": false, "rise_in_the_cell's_pressure_from_start_to_top_GPa": 1.75}}, {"cell": 2, "solution_energy_eV": {"r²SCAN": -1.04, "PBEsol": -1.36, "RPBE": -1.05}, "barrier_eV": {"r²SCAN": 1.53, "PBEsol": 1.47, "RPBE": 1.47}, "top_over_the_element_eV": {"r²SCAN": 0.5, "PBEsol": 0.11, "RPBE": 0.42}, "end_over_start_eV": {"r²SCAN": 1.13, "PBEsol": 1.1, "RPBE": 1.05}, "log10_of_the_hop's_rate_per_s": {"100 °C": {"r²SCAN": -7.8, "PBEsol": -6.9, "RPBE": -7.0, "spread": 0.9}, "400 °C": {"r²SCAN": 1.7, "PBEsol": 2.2, "RPBE": 2.1, "spread": 0.5}}, "in_r²SCAN": {"start's_distance_from_the_void_Å": 2.6, "at_the_start": {"neighbours": {"C": {"count": 3, "shortest_Å": 1.81, "mean_Å": 1.84}, "Ta": {"count": 8, "shortest_Å": 2.61, "mean_Å": 2.79}}, "charge_e": null, "moment_μB": 0.0, "atoms_near": "C -0.78 0.69 -1.48; C 0.65 1.38 1.05; C -1.03 -1.54 -0.25; Ta -1.00 2.39 -0.29; C 2.33 -1.18 0.14; Ta 2.39 1.15 -0.08; Ta -2.67 0.09 -0.27; Ta -1.19 -1.90 1.70; Ta -1.06 -1.28 -2.34; Ta -0.70 0.93 2.62; Ta 1.60 -0.92 2.24; Ta 0.92 -2.74 -0.37; Ta 0.94 0.93 -2.89; C -2.32 1.72 1.37; C 1.17 3.01 -1.27; C 0.64 -2.90 1.92; C 0.67 -2.51 -2.46"}, "host_atoms_displaced_over_1_Å_at_the_start": {}, "rise_in_the_cell's_pressure_on_insertion_GPa": 0.26, "estimated_change_at_a_relaxed_volume_eV": {"solution_energy": 0.0, "barrier": 0.0}, "at_the_top": {"neighbours": {"C": {"count": 2, "shortest_Å": 1.82, "mean_Å": 1.91}, "Ta": {"count": 4, "shortest_Å": 2.37, "mean_Å": 2.47}}, "charge_e": null, "moment_μB": 0.0, "atoms_near": "C 1.18 -0.35 1.34; C -0.38 -1.61 -1.14; Ta -0.11 -2.15 0.97; C -1.87 1.45 -0.25; Ta -0.17 1.78 -1.61; C -2.08 -0.74 0.99; Ta -2.20 -0.44 -1.15; Ta 1.24 1.95 1.14; C 1.19 0.20 -2.34; C 2.55 -0.06 0.83; Ta 1.82 -1.82 -1.75; Ta 2.78 0.92 -1.17; C -0.38 2.33 2.38; C 2.02 -2.68 0.14; Ta -0.48 -0.90 -3.27; Ta 0.51 -0.13 3.47; C -1.66 0.94 -3.00"}, "moving_most_across_the_top": "the guest", "at_the_end": {"neighbours": {"C": {"count": 3, "shortest_Å": 1.89, "mean_Å": 1.91}, "Ta": {"count": 7, "shortest_Å": 2.38, "mean_Å": 2.65}}, "charge_e": null, "moment_μB": 0.0}, "jump_Å": 2.53, "neighbours_left_behind": 8, "other_atoms_that_moved_over_1_Å": [], "band": [[0.0, 0.0], [0.3, 0.17], [0.8, 0.65], [1.4, 1.25], [1.8, 1.45], [2.2, 1.27], [2.5, 1.05]], "other_bands'_tops_eV": ["1.45", "2.01 (unfinished)", "2.11 (unfinished)", "1.90 (unfinished)"], "moved_with_spin": false, "rise_in_the_cell's_pressure_from_start_to_top_GPa": 0.04}}, {"cell": 3, "solution_energy_eV": {"PBEsol": -0.67, "RPBE": -0.34}, "barrier_eV": {"PBEsol": 0.85, "RPBE": 0.81}, "top_over_the_element_eV": {"PBEsol": 0.17, "RPBE": 0.47}, "end_over_start_eV": {"PBEsol": 0.55}, "log10_of_the_hop's_rate_per_s": {"100 °C": {"r²SCAN": 1.5, "PBEsol": 1.5, "RPBE": 2.0, "spread": 0.5}, "400 °C": {"r²SCAN": 6.8, "PBEsol": 6.8, "RPBE": 7.1, "spread": 0.3}}, "in_r²SCAN": {"start's_distance_from_the_void_Å": 0.7, "at_the_start": {"neighbours": {"C": {"count": 3, "shortest_Å": 1.77, "mean_Å": 1.8}, "Ta": {"count": 5, "shortest_Å": 2.53, "mean_Å": 2.77}}, "charge_e": null, "moment_μB": 0.0, "atoms_near": "C -1.49 -0.90 -0.28; C 0.66 -1.09 1.29; C 1.35 1.06 -0.65; Ta 2.46 -0.42 0.41; Ta 0.40 -2.59 -0.38; Ta -1.32 -1.68 1.77; C -2.31 -0.60 -1.42; Ta 0.64 0.54 2.79; C -1.46 1.05 2.30; Ta 1.51 -0.04 -2.59; C -0.31 0.92 -2.90; C 2.16 -1.94 -1.35; Ta -1.11 2.96 1.08; Ta -2.14 1.64 -1.98; Ta 0.77 2.65 -1.95; Ta 1.97 2.68 0.65; C 2.71 1.04 2.12"}, "host_atoms_displaced_over_1_Å_at_the_start": {}, "rise_in_the_cell's_pressure_on_insertion_GPa": 0.28, "estimated_change_at_a_relaxed_volume_eV": {"solution_energy": 0.0, "barrier": 0.0}, "at_the_top": {"neighbours": {"C": {"count": 2, "shortest_Å": 1.76, "mean_Å": 1.8}, "Ta": {"count": 5, "shortest_Å": 2.52, "mean_Å": 2.75}}, "charge_e": null, "moment_μB": 0.0, "atoms_near": "C -0.81 -1.46 -0.55; C -0.29 0.42 1.77; C -1.22 -1.14 -1.85; Ta 0.03 2.44 0.63; Ta -0.26 -2.19 1.27; C -1.75 1.77 -0.54; C 1.76 -1.66 0.83; C -1.10 -0.54 2.58; Ta -2.41 0.81 1.33; Ta -0.98 1.15 -2.46; Ta 1.81 -0.04 2.30; C 2.65 0.53 -1.19; C 0.84 0.37 -3.35; C 1.76 2.16 2.13; Ta 1.56 -3.15 -0.76"}, "moving_most_across_the_top": "the guest", "at_the_end": {"neighbours": {"C": {"count": 4, "shortest_Å": 1.75, "mean_Å": 1.91}, "Ta": {"count": 4, "shortest_Å": 2.47, "mean_Å": 2.6}}, "charge_e": null, "moment_μB": 0.0}, "jump_Å": 2.04, "neighbours_left_behind": 6, "other_atoms_that_moved_over_1_Å": [], "band": [[0.0, 0.0], [0.3, 0.14], [0.7, 0.44], [1.0, 0.71], [1.3, 0.87], [1.8, 0.61], [2.0, 0.6]], "other_bands'_tops_eV": ["0.87", "1.51 (unfinished)", "1.73 (unfinished)", "1.76 (unfinished)"], "moved_with_spin": false, "rise_in_the_cell's_pressure_from_start_to_top_GPa": 0.22}}, {"cell": 3, "solution_energy_eV": {"r²SCAN": -0.8, "PBEsol": -0.98, "RPBE": -0.72}, "barrier_eV": {"r²SCAN": 0.47, "PBEsol": 0.53, "RPBE": 0.46}, "top_over_the_element_eV": {"r²SCAN": -0.33, "PBEsol": -0.46, "RPBE": -0.26}, "end_over_start_eV": {"r²SCAN": 0.12, "PBEsol": 0.13, "RPBE": 0.12}, "log10_of_the_hop's_rate_per_s": {"100 °C": {"r²SCAN": 6.6, "PBEsol": 5.8, "RPBE": 6.6, "spread": 0.8}, "400 °C": {"r²SCAN": 9.6, "PBEsol": 9.2, "RPBE": 9.7, "spread": 0.5}}, "in_r²SCAN": {"start's_distance_from_the_void_Å": 0.7, "at_the_start": {"neighbours": {"C": {"count": 3, "shortest_Å": 1.84, "mean_Å": 1.88}, "Ta": {"count": 6, "shortest_Å": 2.5, "mean_Å": 2.8}}, "charge_e": null, "moment_μB": 0.0, "atoms_near": "C -1.22 -0.26 -1.35; C -0.93 -1.49 -0.59; C 1.74 -0.64 -0.58; Ta 0.82 -2.34 0.36; C 1.76 0.14 -1.79; C 1.50 1.41 1.78; Ta -2.37 1.33 -0.27; Ta 0.25 2.76 0.69; Ta -1.96 -1.34 1.63; Ta -0.37 0.81 2.78; Ta 0.56 1.83 -2.22; Ta 2.93 1.23 -0.26; C -1.66 2.33 1.59; C -1.06 2.98 -1.21"}, "host_atoms_displaced_over_1_Å_at_the_start": {}, "rise_in_the_cell's_pressure_on_insertion_GPa": 0.17, "estimated_change_at_a_relaxed_volume_eV": {"solution_energy": 0.0, "barrier": -0.02}, "at_the_top": {"neighbours": {"C": {"count": 4, "shortest_Å": 1.69, "mean_Å": 1.73}, "Ta": {"count": 4, "shortest_Å": 2.47, "mean_Å": 2.76}}, "charge_e": null, "moment_μB": 0.0, "atoms_near": "C -1.66 0.11 -0.27; C 1.61 -0.37 0.47; C 1.51 0.51 -0.71; C -1.31 -1.02 0.65; Ta 0.49 -1.92 1.47; Ta 0.30 2.25 -1.20; Ta -1.72 0.35 -2.36; Ta 2.23 -1.58 -1.41; C 0.23 -1.83 -2.47; Ta 2.61 1.60 0.82; C -0.23 -0.67 -3.25; Ta -2.74 1.72 0.80; Ta -0.56 -3.18 -0.87; Ta -3.28 -1.35 -0.25; C 1.17 1.78 2.85; C -1.34 3.32 -0.11"}, "moving_most_across_the_top": "the guest", "at_the_end": {"neighbours": {"C": {"count": 5, "shortest_Å": 1.77, "mean_Å": 1.9}, "Ta": {"count": 5, "shortest_Å": 2.49, "mean_Å": 2.68}}, "charge_e": null, "moment_μB": 0.0}, "jump_Å": 1.97, "neighbours_left_behind": 4, "other_atoms_that_moved_over_1_Å": [], "band": [[0.0, 0.0], [0.2, 0.05], [0.6, 0.19], [0.9, 0.42], [1.2, 0.52], [1.6, 0.28], [2.0, 0.11]], "other_bands'_tops_eV": ["3.06", "3.07 (unfinished)", "3.54 (unfinished)", "3.82 (unfinished)"], "moved_with_spin": false, "rise_in_the_cell's_pressure_from_start_to_top_GPa": 0.72}}], "run_times": ["a search for paths on the learned potential PET-MAD-S 1.6 (113 atoms): 3,314 s on 16 vCPUs (AMD EPYC).", "r²SCAN relaxations and elastic bands in our DFT code, for a guest in a void, 14 runs (113 atoms): 43 to 88 s each on one H100.", "searches for saddles and their ends with a learned potential, and not DFT, 7 runs (113 atoms): 35 to 117 s each on one shared H100.", "searches for lower electronic states, and single points in r²SCAN, PBEsol and RPBE, in our DFT code, 9 runs (112 to 113 atoms): 33 to 111 s each on one H100.", "a search for paths on the learned potential PET-MAD-S 1.6 (113 atoms): 1,531 s on 4 vCPUs (Intel Xeon).", "r²SCAN relaxation of an element's crystal in our DFT code (2 atoms): 7 s on 8 vCPUs (AMD EPYC).", "PBEsol relaxation of an element's crystal in our DFT code (2 atoms): 6 s on 8 vCPUs (AMD EPYC).", "RPBE relaxation of an element's crystal in our DFT code (2 atoms): 6 s on 8 vCPUs (AMD EPYC).", "searches for lower electronic states, and single points in r²SCAN, PBEsol and RPBE, in our DFT code, 2 runs (112 atoms): 33 to 38 s each on one H200."]}